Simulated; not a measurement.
{"step": "HfH(cyclo[CCHCHCHCH])(NH)Cl* → HfH(cyclo[CCHCHCHCH])(NH)* + Cl*", "face": "HfN(100)", "about": "Part of a network of reactions for the thermal atomic layer deposition of HfN on itself. The slab was cut from the crystal at rev-vdW-DF2's lattice (a = 4.529 Å), and is 6.9 Å thick, with its lowest 50% of atoms held and Hf and N outermost. In rev-vdW-DF2 it had the lowest surface energy of 6 endings with the film's own formula, of 6 low-index faces that aren't polar, each in its smallest cell. In rev-vdW-DF2's tests of this slab with Cl, CO and an adatom, a finer k-mesh than the energies' moved an energy of adsorption by up to 0.02 eV (1.1%), a wider cell (where the site was the same) by 0.01 eV (0.6%), and more held layers by 0.07 eV (3.0%), where the percentages are of those energies' mean size. Its low work function can bring the program's warning of density in the vacuum, but 7.5 Å more vacuum moved the energies of NH₃, NH₂ and Br by at most 0.001 eV (0.1% of their binding). Vibrations are taken on a rigid slab, so by the reduced mass the stretch of a bond to one of its N, other than H's, can be a quarter or more too low.", "method": "Plane-wave PAW DFT in our DFT code. rev-vdW-DF2 made the structures and vibrations, from starts that learned potentials proposed, and r²SCAN+rVV10, optB88-vdW and RPBE are single points on those structures. optB88-vdW is close kin to rev-vdW-DF2, so their agreement shows little, and RPBE has no dispersion, so it binds large fragments too weakly. A star marks what is adsorbed. Each fragment is alone in its cell on a clean face, where a film that grows is crowded and rough. Energies are electronic, with no zero-point energy unless they say so. The slab is Hf40N40, with its lowest 40 atoms held, in a cell of 1.03 nm² by 25 Å, with a dipole correction. Its k-mesh is 2×2 shifted for structures and 3×3 for energies, which are extrapolated from a Gaussian smearing of 0.2 eV. Each energy had a search for lower electronic states. rev-vdW-DF2's also tested for a magnet, and the other methods have spin only where it found one. Wavenumbers are with the slab held still, so by the reduced mass the stretch of a bond to one of its atoms is too low, by up to about half where that atom is much the lighter. Reactants and products are each at their lowest found, and apart, from runs that aren't among those timed here. Atoms count as bonded within 1.22 times the sum of their covalent radii plus 0.1 Å, and hollows of different stacking aren't told apart.", "search": "The learned potential PET-MAD began 18 scans and 40 guesses with the bonds half made, and refined the lowest, which it also tried at 24 other places. Another learned potential climbed from 32 copies of the lowest tops. DFT tried 2 of the lowest paths, and a lower one may exist. Moves between sites and conformers are taken to be faster than the step. One calculator jumped between all these structures, which is the likely cause of any warning on its trajectory's energy.", "known_errors": ["Against 15 barriers of small molecules on Ru, Rh, Ir and NiAl, derived from measurements (three are those of functionals that match molecular beams, one of them RPBE), the mean absolute error was 0.41 eV (46% of the mean size) in rev-vdW-DF2, 0.50 (55%) in r²SCAN+rVV10, 0.35 (39%) in optB88-vdW and 0.16 (18%) in RPBE. On average rev-vdW-DF2 put the 7 from the gas 0.56 eV (77%) too low, the 5 splittings on the surface 0.29 eV (31%) too low and the 3 recombinations 0.28 eV (22%) too high. In rev-vdW-DF2, 29 differences between them of over 0.2 eV (0.87 on average) were 58% off, and 86% had the right sign. So rev-vdW-DF2 missed our pass mark (0.2 eV and 25%, with differences under 50% off and 85% right in sign). RPBE met it. Trends between faces are barely tested. No measured case had a halogen, a precursor or a large ligand, or was on Mo or a silicide.", "In all 26 whole reactions that were checked against tabulated enthalpies (of metal halides, carbonyls and RuO₄), all four methods put the way from the gaseous precursor to the film too far uphill, by a mean 1.6 to 1.9 eV a molecule (47% to 57% of the mean size). Their spread doesn't show this error, and how it's shared among the steps is unknown.", "A random 162 steps were searched again on PET-MAD alone, about three times as hard and from another seed. In rev-vdW-DF2 its top was over 0.1 eV lower (about 14% of a typical barrier) in 24, and that much higher in 11. Only 10 of the lower ones were converged saddles that lead to the products, and those were at most 0.5 eV lower.", "As a test of the program alone, VASP made r²SCAN+rVV10 single points on the same structures for 1099 steps of smaller fragments without spin. Its barriers differed from our DFT code's by a mean 0.004 eV (0.6% of their mean size), and by at most 0.03."], "outcome": "The top is a saddle that was converged on DFT's forces, with a negative curvature along its mode. DFT relaxations from its two sides gave the structures before and after it. Those could stop at 0.05 eV/Å, so either may be a shelf and no true minimum.", "top_above_the_reactants_eV": {"rev-vdW-DF2": 0.32, "r²SCAN+rVV10": 0.32, "optB88-vdW": 0.35, "RPBE": 0.06, "range": "0.29 eV, 110% of their mean size (0.03 eV without RPBE)"}, "reaction_energy_eV": {"rev-vdW-DF2": -0.02, "r²SCAN+rVV10": -0.07, "optB88-vdW": 0.02, "RPBE": -0.48, "range": "0.50 eV, 339% of their mean size (0.09 eV without RPBE)", "signs": "too near zero to tell"}, "rates": {"about": "By transition-state theory, at kT/h over the highest in free energy of the top and the two sides, with no tunnelling, diffusion or count of equivalent paths. Where two fragments meet, a constant is per site, and is to be multiplied by both coverages. The adsorbate's atoms vibrate harmonically on a rigid slab, with imaginary modes and those under 50 cm⁻¹ raised to that, which understates the entropy of what is loosely bound.", "°C": [200, 300, 400], "forward": {"rev-vdW-DF2_zero_point_change_to_the_top_eV": 0.06, "rev-vdW-DF2_prefactor_over_the_top_at_300_°C_per_s": "1.8e+12", "log10_rate_constant_per_s": {"rev-vdW-DF2": [8.2, 8.9, 9.4], "r²SCAN+rVV10": [8.2, 8.9, 9.4], "optB88-vdW": [7.8, 8.6, 9.1], "RPBE": [11.0, 11.2, 11.3], "range": [3.2, 2.6, 2.2], "range_without_RPBE": [0.4, 0.3, 0.3]}}, "backward": {"rev-vdW-DF2_zero_point_change_to_the_top_eV": 0.02, "rev-vdW-DF2_prefactor_over_the_top_at_300_°C_per_s": "8.5e+11", "log10_rate_constant_per_s": {"rev-vdW-DF2": [8.1, 8.7, 9.2], "r²SCAN+rVV10": [7.5, 8.3, 8.8], "optB88-vdW": [8.2, 8.8, 9.3], "RPBE": [6.0, 7.0, 7.7], "range": [2.2, 1.8, 1.6], "range_without_RPBE": [0.7, 0.5, 0.5]}}}, "in_rev-vdW-DF2": {"apart": {"HfH(cyclo[CCHCHCHCH])(NH)Cl*": "Hf to 4 Hf and 1 N; C to 1 Hf; Cl to 1 Hf; H to 1 Hf; N to 1 Hf", "HfH(cyclo[CCHCHCHCH])(NH)*": "Hf to 4 Hf and 1 N; C to 1 Hf; H to 1 Hf; N to 1 Hf", "Cl*": "Cl to 1 Hf"}, "along_the_path": {"before": {"eV_against_the_top_on_the_structures_mesh": -0.13, "parting_Hf1–Cl11_Å": 2.72, "bonded": "Hf to 4 Hf and 1 N; C to 1 Hf; Cl to 1 Hf; H to 1 Hf; N to 1 Hf"}, "top": {"eV_against_the_top_on_the_structures_mesh": 0.0, "parting_Hf1–Cl11_Å": 3.35, "bonded": "Hf to 4 Hf and 1 N; C to 1 Hf; Cl to 1 Hf; H to 1 Hf; N to 1 Hf"}, "after": {"eV_against_the_top_on_the_structures_mesh": -0.32, "parting_Hf1–Cl11_Å": 5.02, "bonded": "Hf to 4 Hf and 1 N; C to 1 Hf; Cl to 1 Hf; H to 1 Hf; N to 1 Hf"}}, "at_the_top": {"bonds_to_the_slab_Å": {"Hf1–N(s)": [2.17], "Hf1–Hf(s)": [3.1, 3.17, 3.3, 3.37], "C2–Hf(s)": [2.29], "Cl11–Hf(s)": [2.6], "H12–Hf(s)": [2.01], "N13–Hf(s)": [2.12]}, "own_bonds_Å": {"Hf1–C2": 2.44, "Hf1–C3": 2.51, "C2–C3": 1.44, "Hf1–C5": 2.56, "C3–C5": 1.42, "Hf1–C7": 2.52, "C5–C7": 1.42, "Hf1–C9": 2.45, "C2–C9": 1.44, "C7–C9": 1.42, "Hf1–H12": 1.92, "Hf1–N13": 2.01}, "bader_charge_e": -1.53, "bader_charges_e": {"Hf1": 2.03, "C2": -0.57, "C3": -0.15, "C5": -0.17, "C7": -0.18, "C9": -0.2, "Cl11": -0.73, "N13": -1.46}, "work_function_eV": {"clean": 2.87, "with_it": 3.68}, "d_band_centre_of_the_bonded_atoms_when_clean_eV": 1.44, "largest_move_of_a_slab_atom_Å": 0.27, "wavenumbers_cm-1": "49i 59 88 104 116 139 155 183 189 223 252 297 354 383 419 577 594 622 652 673 784 799 842 845 853 872 1014 1017 1045 1110 1137 1153 1265 1325 1374 1400 1491 3100 3111 3118 3131 3440", "structure_Å": "Hf1 0.00 0.00 2.26; C2 -0.94 -2.25 2.37; C3 -1.81 -1.46 3.21; H4 -2.84 -1.19 2.97; C5 -1.10 -0.99 4.34; H6 -1.50 -0.36 5.14; C7 0.22 -1.50 4.27; H8 1.02 -1.34 5.00; C9 0.31 -2.28 3.09; H10 1.21 -2.80 2.75; Cl11 3.23 -0.89 2.36; H12 -1.71 0.83 1.94; N13 0.99 1.75 2.21; H14 1.47 2.40 2.84; Hf(s) -2.01 0.86 -0.05; Hf(s) 1.13 1.93 0.11; Hf(s) 2.19 -1.21 0.00; Hf(s) -0.97 -2.28 0.08; N(s) 0.09 -0.17 0.10"}}, "run_times": ["a search for a fragment's poses with the learned potential PET-MAD (94 atoms): 929 s on 16 vCPUs (Intel Xeon).", "a search for a step's saddles with the learned potential PET-MAD (94 atoms): 660 s on 16 vCPUs (Intel Xeon).", "rev-vdW-DF2 search for a saddle and its ends in our DFT code, with the learned potential PET-MAD choosing the steps (94 atoms): 973 s on 16 vCPUs (AMD EPYC).", "rev-vdW-DF2 relaxation of a slab in our DFT code (80 atoms): 41 s on 16 vCPUs (AMD EPYC).", "rev-vdW-DF2 single point on a slab in our DFT code, with a search for lower electronic states, 3 runs (80 to 94 atoms): 50 to 641 s each on 16 vCPUs (AMD EPYC, Intel Xeon).", "r²SCAN+rVV10 single point on a slab in our DFT code, with a search for lower electronic states, 2 runs (80 to 94 atoms): 185 to 260 s each on 16 vCPUs (AMD EPYC).", "optB88-vdW single point on a slab in our DFT code, with a search for lower electronic states, 2 runs (80 to 94 atoms): 68 to 277 s each on 16 vCPUs (AMD EPYC, Intel Xeon).", "RPBE single point on a slab in our DFT code, with a search for lower electronic states, 2 runs (80 to 94 atoms): 60 to 81 s each on 16 vCPUs (AMD EPYC, Intel Xeon).", "searches for saddles and their ends with a learned potential, and not DFT (94 atoms): 15 s on one shared H100.", "rev-vdW-DF2 force constants of an adsorbate by finite differences in our DFT code, 3 runs (94 atoms): 457 to 1,156 s each on 16 vCPUs (AMD EPYC, Intel Xeon)."]}